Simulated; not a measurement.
{"formula": "C8H21NO4S", "space_group": "P-1", "property": "effective masses", "method": {"name": "r²SCAN+rVV10 without spin–orbit coupling or phonons, as the bare bands' conductivity masses, averaged over each edge's carriers at 300 K", "program": "The DFT code and BoltzTraP2 26.3.1"}, "notes": ["A carrier's mass is the harmonic mean over directions.", "The distance to the next band is the least at one k-point, among the states within 0.1 eV of the edge.", "A density-of-states mass gives the effective density of states at 300 K, and can lie under the conductivity mass where a band isn't parabolic.", "Values are capped at 50 mₑ. A heavier mass is only rough, and the interpolation's noise can make it far too light.", "Coordinates of k are in the reciprocal axes of the conventional cell.", "The remaining notes are on the crystal's structure and ground state.", "In a crystal of molecules, the gap in r²SCAN+rVV10 was typically 35 to 45% narrower than by G₀W₀ in our tests."], "caution": "Some of these results are doubtful; see the notes after them.", "structure": {"cell": {"a": 8.027, "b": 8.258, "c": 9.656, "alpha": 64.49, "beta": 89.7, "gamma": 75.19}, "sites": [["C", "2i", 0.0545, 0.2801, 0.1983], ["C", "2i", 0.168, 0.2377, 0.8273], ["C", "2i", 0.1699, 0.0627, 0.8095], ["C", "2i", 0.208, 0.3359, 0.2383], ["C", "2i", 0.2446, 0.8881, 0.9612], ["C", "2i", 0.275, 0.0496, 0.681], ["C", "2i", 0.2998, 0.1993, 0.3997], ["C", "2i", 0.341, 0.3392, 0.1242], ["H", "2i", -0.0038, 0.3738, 0.0796], ["H", "2i", 0.0478, 0.7164, 0.7273], ["H", "2i", 0.0367, 0.068, 0.7789], ["H", "2i", 0.0725, 0.1671, 0.505], ["H", "2i", 0.0988, 0.1383, 0.2086], ["H", "2i", 0.0925, 0.244, 0.92], ["H", "2i", 0.1119, 0.366, 0.7224], ["H", "2i", 0.1547, 0.3249, 0.5205], ["H", "2i", 0.163, 0.4751, 0.2339], ["H", "2i", 0.1666, 0.8914, 0.0535], ["H", "2i", 0.2493, 0.7602, 0.9513], ["H", "2i", 0.3001, 0.2353, 0.8572], ["H", "2i", 0.2834, 0.4373, 0.0059], ["H", "2i", 0.2937, 0.9147, 0.6797], ["H", "2i", 0.3414, 0.0576, 0.4102], ["H", "2i", 0.3763, 0.88, 0.998], ["H", "2i", 0.3879, 0.2011, 0.1273], ["H", "2i", 0.4012, 0.0724, 0.6933], ["H", "2i", 0.4116, 0.2387, 0.425], ["H", "2i", 0.4522, 0.3786, 0.1512], ["H", "2i", 0.4649, 0.4516, 0.6479], ["O", "2i", 0.1611, 0.8468, 0.484], ["O", "2i", 0.1752, 0.5664, 0.4543], ["O", "2i", 0.3777, 0.5649, 0.6451], ["O", "2i", 0.4011, 0.724, 0.3687], ["N", "2i", 0.187, 0.1939, 0.5242], ["S", "2i", 0.2722, 0.6812, 0.4778]], "relaxed_in": "r²SCAN+rVV10", "starting_structure": "a measured one from the Crystallography Open Database"}, "values": {"electron_mass_mₑ": 1.4, "electron_masses_by_direction_mₑ": {"at 11° from [10−1]": 1.1, "at 4° from b": 1.3, "at 8° from [1−11]": 1.7}, "electron_density_of_states_mass_mₑ": 1.3, "effective_density_of_conduction_states_at_300_K_per_cm3": 3.9e+19, "conduction_bottom_at": "Γ", "distance_to_the_next_conduction_band_eV": 0.55, "hole_mass_mₑ": 10, "hole_masses_by_direction_mₑ": {"at 8° from a": 4.2, "at 23° from b": 18, "normal to the ab plane": "over 50"}, "hole_density_of_states_mass_mₑ": 8.6, "effective_density_of_valence_states_at_300_K_per_cm3": 6.3e+20, "valence_top_at": "zone-boundary point k = (0, 0.5, 0)", "distance_to_the_next_valence_band_eV": 0.05}, "ground_state": {"method": "r²SCAN+rVV10", "program": "dft", "energy_above_hull_meV_per_atom": 80, "magnetic_order": "none"}, "notes_on_the_results": {"notes": ["Holes, whose edge lies at the zone-boundary point k = (0, 0.5, 0): 4.16 mₑ at 8° from a, 17.6 at 23° from b and 2700 normal to the ab plane, with a harmonic mean of 10.1. Their density-of-states mass, with all bands and valleys, is 8.56 mₑ. At the edge's own wavevector, the next band lies 0.16 eV lower. Among the states within 0.1 eV of the edge, that vertical distance falls to about 0.05 eV.", "The remaining notes are on the crystal's structure and ground state.", "Its volume ends 6% smaller than in the measured structure from which it began. The calculation leaves out thermal and zero-point expansion."], "on_the_method": {"known_error": "We have no test on crystals of molecules or on bands as narrow as its holes', whose masses depend strongly on the functional, and whose real carriers often hop as small polarons."}}, "run_times": {"this_property": ["r²SCAN+rVV10 single point with band energies, 5 runs (70 atoms, 18 k-points): from 16 s (bands at 51 k-points) to 61 s (bands at 320 k-points) on 16 vCPUs (AMD EPYC), summing to 3.5 min.", "BoltzTraP2, band interpolation and Boltzmann transport (70 atoms, 6 bands, 527 irreducible k-points): 5 s on 4 vCPUs (Intel Xeon).", "Together these used 56 vCPU-minutes."]}}